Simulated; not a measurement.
{"guest": "H", "face": "Ru(0001)", "about": "H on the face and between the atoms under it. That bears on whether it gathers at the face of a growing film of Ru, or is buried in it. The face was cut from the crystal with a = 2.71, c = 4.28 Å.", "coverage": "1 H atom in the cell, or 1.7 on each nm²", "method": "Plane-wave PAW DFT in VASP 6.6.1, with its usual datasets at 450 eV. rev-vdW-DF2 made the structures, from the proposals of the learned potential PET-MAD. RPBE, BEEF-vdW and r²SCAN+rVV10 are single points on those, with all lengths scaled to each one's own lattice. The face is an ideal one, in a small cell with no other defect, and energies are electronic unless they say otherwise. The slab is Ru54, 10.6 Å thick with its lowest 18 atoms held, in a cell of 0.57 nm² by 24.2 Å. Its k-mesh is 3×3 for structures and 4×4 shifted for energies, which are extrapolated from a Gaussian smearing of 0.2 eV, and have a dipole correction. The slab's runs have no spin, and each state was tested for a magnet from one start in rev-vdW-DF2. Against rev-vdW-DF2's, lengths are +0.9% in RPBE, +0.8% in BEEF-vdW, -0.3% in r²SCAN+rVV10. A depth is measured from the surface that a ball of radius 4 Å traces as it rolls over the film's nuclei. An atom is on the face where that is negative, shallow down to 2.15 Å, and deep from there to 4.3 Å.", "search": "PET-MAD relaxed 98 starts of the atom, on the face and under it, and found 10 minima that leave the other atoms on their sites. DFT relaxed the lowest few of each zone. A zone's state is the lowest that ended there. Any structure in which whole planes of the film had slid was set aside, even if lower, since these values are for the unfaulted film. PET-MAD then tried 8 bands between near minima, and 48 pushes of the atom. A top is the highest saddle that DFT converged on the lowest route that was found between two states, and was followed down on both sides. A route may begin at any site on the face whose depth is less than −0.8 Å, since moves along the face are taken to be easier. A lower state or route may exist, and a hop this near the face needn't have the bulk's barrier.", "known_errors": ["Our check against measurements, mostly quoted ones, had only lone atoms in pure metals, with no halogen and only two on a lattice site. It added the interstitials' zero-point energies. For the deepest H's energy against the enthalpy of solution in the bulk, in 14 cases (H), rev-vdW-DF2 was off by a mean 0.11 eV (24% of their mean size), and by 21% in the changes between them, which met our mark. The first figure is 42% in RPBE, 52% in BEEF-vdW and 23% in r²SCAN+rVV10. For the face's state against the deepest, beside the enthalpy of segregation, in 15 cases (C, S, Si and H), rev-vdW-DF2 was off by a mean 0.29 eV (23% of their mean size), and by 56% in the changes between them, which missed our mark. The first figure is 25% in RPBE, 25% in BEEF-vdW and 30% in r²SCAN+rVV10. Those on a lattice site were off by 0.70 eV (50%) and 0.75 eV (79%), against measurements that we had marked beforehand as weak.", "For the barriers against measured ones, most of which are of diffusion in the bulk and were set beside the inner hop's, in 15 cases (C, H, N and O), rev-vdW-DF2 was off by a mean 0.24 eV (18% of their mean size), and by 34% in the changes between them, which missed our mark. The first figure is 17% in RPBE, 19% in BEEF-vdW and 19% in r²SCAN+rVV10.", "In random samples, the differences between a case's states and tops moved by a mean 0.01 eV (1% of their mean size) and at most 0.10 eV, in 174 cases, with two more k-points each way in rev-vdW-DF2. Lone atoms' formation energies then moved by a mean 0.01 eV (1% of their mean size) and at most 0.14 eV, in 171 cases. The Bader charges' grid wasn't tested.", "Our DFT code, a second code with its own datasets, differed on the energies between states and tops by a mean 0.02 eV (1% of their mean size) and at most 0.14 eV, in 122 cases, and in r²SCAN+rVV10 by a mean 0.02 eV (1% of their mean size) and at most 0.15 eV, in 122 cases. It didn't repeat the formation energies.", "On lattice sites, a larger slab moved those differences in rev-vdW-DF2 by a mean 0.11 eV (13% of their mean size) and at most 0.53 eV, in 18 cases, and the formation energies by a mean 0.09 eV (5% of their mean size) and at most 0.59 eV, in 20 cases.", "Between the atoms, a larger slab moved those differences in rev-vdW-DF2 by a mean 0.08 eV (4% of their mean size) and at most 0.37 eV, in 9 cases, and the formation energies by a mean 0.05 eV (4% of their mean size) and at most 0.20 eV, in 9 cases.", "With three times the starts, on the same potential, 1 of 119 states and 1 of 15 tops were new or over 0.05 eV lower."], "states": {"on the face": {"formation_energy_eV": {"from": "½ H2, in the gas", "rev-vdW-DF2": -0.61, "RPBE": -0.47, "BEEF-vdW": -0.42, "r²SCAN+rVV10": -0.69, "range": "0.27 eV, 49% of their mean size", "signs": "agree"}, "in_rev-vdW-DF2": {"depth_Å": -1.4, "height_over_the_clean_face's_outermost_atoms_Å": 1.09, "nearest_neighbours_Å": {"Ru": [1.91, 1.91, 1.91]}, "bader_charge_e": -0.24, "largest_move_of_a_film_atom_Å": 0.02, "strain_energy_of_the_film_without_its_guests_on_the_structures_mesh_eV": 0.01, "wavenumbers_cm-1": "781 792 1101", "it_and_its_neighbours_Å": "H 0.00 0.00 1.09; Ru -1.37 0.79 0.02; Ru 0.00 -1.58 0.02; Ru 1.37 0.79 0.02"}}, "shallow": {"formation_energy_eV": {"from": "½ H2, in the gas", "rev-vdW-DF2": 0.46, "RPBE": 0.54, "BEEF-vdW": 0.6, "r²SCAN+rVV10": 0.41, "range": "0.19 eV, 38% of their mean size", "signs": "agree"}, "energy_over_that_on_the_face_eV": {"rev-vdW-DF2": 1.07, "RPBE": 1.01, "BEEF-vdW": 1.01, "r²SCAN+rVV10": 1.1, "range": "0.09 eV, 9% of their mean size", "signs": "agree"}, "in_rev-vdW-DF2": {"depth_Å": 0.41, "height_over_the_clean_face's_outermost_atoms_Å": -0.72, "nearest_neighbours_Å": {"Ru": [1.81, 1.81, 1.81, 2.08, 2.08, 2.08]}, "bader_charge_e": -0.17, "largest_move_of_a_film_atom_Å": 0.09, "strain_energy_of_the_film_without_its_guests_on_the_structures_mesh_eV": 0.17, "wavenumbers_cm-1": "694 1107 1111", "it_and_its_neighbours_Å": "H 0.00 0.00 -0.72; Ru -1.43 0.82 0.04; Ru 1.43 0.82 0.04; Ru 0.00 -1.65 0.04; Ru 1.37 -0.79 -2.07; Ru 0.00 1.58 -2.07; Ru -1.37 -0.79 -2.07"}}, "deep": {"formation_energy_eV": {"from": "½ H2, in the gas", "rev-vdW-DF2": 0.4, "RPBE": 0.49, "BEEF-vdW": 0.53, "r²SCAN+rVV10": 0.34, "range": "0.19 eV, 43% of their mean size", "signs": "agree"}, "energy_over_that_on_the_face_eV": {"rev-vdW-DF2": 1.01, "RPBE": 0.95, "BEEF-vdW": 0.95, "r²SCAN+rVV10": 1.04, "range": "0.09 eV, 9% of their mean size", "signs": "agree"}, "in_rev-vdW-DF2": {"depth_Å": 2.87, "height_over_the_clean_face's_outermost_atoms_Å": -3.17, "nearest_neighbours_Å": {"Ru": [1.91, 1.91, 1.91, 1.96, 1.96, 1.96]}, "bader_charge_e": -0.18, "largest_move_of_a_film_atom_Å": 0.05, "strain_energy_of_the_film_without_its_guests_on_the_structures_mesh_eV": 0.11, "wavenumbers_cm-1": "870 965 972", "it_and_its_neighbours_Å": "H 0.00 0.00 -3.17; Ru 0.00 -1.60 -4.21; Ru 1.38 0.80 -4.21; Ru -1.38 0.80 -4.21; Ru -1.38 -0.80 -2.02; Ru 0.00 1.59 -2.02; Ru 1.38 -0.80 -2.02"}}}, "barriers": {"rates": "By transition-state theory for one atom, at kT/h over the highest in free energy of the top and the two states, with no tunnelling or count of equivalent paths. Only that atom vibrates, harmonically and as in rev-vdW-DF2, with modes under 50 cm⁻¹ raised to that. At a top it has the two modes across its own motion.", "°C": [200, 300, 400], "from the face to the shallow state": {"route": "PET-MAD's route has 1 saddle. DFT tried the tops of 2 routes.", "inward": {"barrier_eV": {"rev-vdW-DF2": 1.08, "RPBE": 1.02, "BEEF-vdW": 1.03, "r²SCAN+rVV10": 1.11, "range": "0.09 eV, 8% of their mean size"}, "rev-vdW-DF2_zero_point_change_to_the_top_eV": 0.01, "rev-vdW-DF2_prefactor_at_300_°C_per_s": "8.8e+12", "log10_rate_constant_per_s": {"rev-vdW-DF2": [1.3, 3.4, 4.8], "RPBE": [1.9, 3.9, 5.3], "BEEF-vdW": [1.8, 3.8, 5.2], "r²SCAN+rVV10": [1.0, 3.1, 4.6], "range": [0.9, 0.8, 0.7]}}, "outward": {"barrier_eV": {"rev-vdW-DF2": 0.01, "RPBE": 0.01, "BEEF-vdW": 0.02, "r²SCAN+rVV10": 0.01, "range": "0.01 eV, of values near zero"}, "rev-vdW-DF2_zero_point_change_to_the_top_eV": 0.0, "rev-vdW-DF2_prefactor_at_300_°C_per_s": "9.2e+12", "log10_rate_constant_per_s": {"rev-vdW-DF2": [12.8, 12.9, 12.9], "RPBE": [12.8, 12.9, 12.9], "BEEF-vdW": [12.8, 12.8, 12.9], "r²SCAN+rVV10": [12.8, 12.9, 12.9], "range": [0.0, 0.1, 0.0]}}, "top_in_rev-vdW-DF2": {"depth_Å": 0.06, "height_over_the_clean_face's_outermost_atoms_Å": -0.39, "nearest_neighbours_Å": {"Ru": [1.74, 1.74, 1.74]}, "bader_charge_e": -0.2, "largest_move_of_a_film_atom_Å": 0.13, "strain_energy_of_the_film_without_its_guests_on_the_structures_mesh_eV": 0.28, "wavenumbers_cm-1": "1443 1446", "it_and_its_neighbours_Å": "H 0.00 0.00 -0.39; Ru -1.46 0.85 0.04; Ru 0.00 -1.69 0.04; Ru 1.46 0.84 0.04"}, "minima_on_its_two_sides_in_rev-vdW-DF2": {"outer": {"is": "on the face", "depth_Å": -1.4, "eV_against_the_top_on_the_structures_mesh": -1.06}, "inner": {"is": "shallow", "depth_Å": 0.4, "eV_against_the_top_on_the_structures_mesh": -0.02}}}, "from the shallow state to the deep state": {"route": "PET-MAD's route has 1 saddle.", "inward": {"barrier_eV": {"rev-vdW-DF2": 0.6, "RPBE": 0.59, "BEEF-vdW": 0.58, "r²SCAN+rVV10": 0.63, "range": "0.05 eV, 8% of their mean size"}, "rev-vdW-DF2_zero_point_change_to_the_top_eV": 0.04, "rev-vdW-DF2_prefactor_at_300_°C_per_s": "8.9e+12", "log10_rate_constant_per_s": {"rev-vdW-DF2": [6.1, 7.3, 8.2], "RPBE": [6.2, 7.4, 8.2], "BEEF-vdW": [6.4, 7.5, 8.4], "r²SCAN+rVV10": [5.7, 7.0, 7.9], "range": [0.7, 0.5, 0.5]}}, "outward": {"barrier_eV": {"rev-vdW-DF2": 0.65, "RPBE": 0.64, "BEEF-vdW": 0.64, "r²SCAN+rVV10": 0.7, "range": "0.06 eV, 9% of their mean size"}, "rev-vdW-DF2_zero_point_change_to_the_top_eV": 0.05, "rev-vdW-DF2_prefactor_at_300_°C_per_s": "9.0e+12", "log10_rate_constant_per_s": {"rev-vdW-DF2": [5.4, 6.8, 7.7], "RPBE": [5.6, 6.9, 7.8], "BEEF-vdW": [5.6, 6.9, 7.8], "r²SCAN+rVV10": [5.0, 6.4, 7.4], "range": [0.6, 0.5, 0.4]}}, "top_in_rev-vdW-DF2": {"depth_Å": 1.67, "height_over_the_clean_face's_outermost_atoms_Å": -1.99, "nearest_neighbours_Å": {"Ru": [1.67, 1.67, 1.67]}, "bader_charge_e": -0.17, "largest_move_of_a_film_atom_Å": 0.11, "strain_energy_of_the_film_without_its_guests_on_the_structures_mesh_eV": 0.32, "wavenumbers_cm-1": "1784 1789", "it_and_its_neighbours_Å": "H 0.00 0.00 -1.99; Ru 0.00 1.67 -2.05; Ru -1.45 -0.83 -2.05; Ru 1.45 -0.84 -2.05"}, "minima_on_its_two_sides_in_rev-vdW-DF2": {"outer": {"is": "shallow", "depth_Å": 0.39, "eV_against_the_top_on_the_structures_mesh": -0.63}, "inner": {"is": "deep", "depth_Å": 2.85, "eV_against_the_top_on_the_structures_mesh": -0.65}}}}, "run_times": ["rev-vdW-DF2 single points on a crystal at several volumes in VASP (2 atoms): 370 s on 16 vCPUs (AMD EPYC).", "RPBE single points on a crystal at several volumes in VASP (2 atoms): 45 s on 16 vCPUs (AMD EPYC).", "BEEF-vdW single points on a crystal at several volumes in VASP (2 atoms): 384 s on 16 vCPUs (AMD EPYC).", "r²SCAN+rVV10 single points on a crystal at several volumes in VASP (2 atoms): 132 s on 16 vCPUs (AMD EPYC).", "a search with the learned potential PET-MAD, 6 runs (54 to 55 atoms): 4 to 508 s each on 16 vCPUs (AMD EPYC).", "rev-vdW-DF2 relaxation of a slab in VASP, with the learned potential PET-MAD choosing the steps, 10 runs (54 to 55 atoms): 954 to 1,611 s each on 16 vCPUs (AMD EPYC).", "rev-vdW-DF2 single point on a slab in VASP, with Bader's charges by critic2, 7 runs (54 to 55 atoms): 508 to 797 s each on 16 vCPUs (AMD EPYC, Intel Xeon).", "RPBE, BEEF-vdW and r²SCAN+rVV10 single points on a slab in VASP, 6 runs (54 to 55 atoms): 2,347 to 4,094 s each on 16 vCPUs (AMD EPYC, Intel Xeon).", "rev-vdW-DF2 test for spin in VASP (54 atoms): 2,623 s on 16 vCPUs (AMD EPYC).", "rev-vdW-DF2 test for spin, force constants of a guest, and single point without it in VASP, 5 runs (55 atoms): 2,084 to 4,395 s each on 16 vCPUs (AMD EPYC).", "rev-vdW-DF2 search for a saddle in VASP, with the learned potential PET-MAD choosing the steps, 3 runs (55 atoms): 1,358 to 2,303 s each on 16 vCPUs (AMD EPYC).", "rev-vdW-DF2 relaxations from a saddle's two sides in VASP, with the learned potential PET-MAD choosing the steps, 2 runs (55 atoms): 2,468 to 2,775 s each on 16 vCPUs (AMD EPYC).", "rev-vdW-DF2 relaxation of a molecule, and its single points in four functionals, in VASP (2 atoms): 132 s on 16 vCPUs (AMD EPYC)."]}